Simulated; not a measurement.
{"formula": "Mn3Cr5O16", "space_group": "Cm", "property": "Bader charges", "method": {"name": "r²SCAN+U (U = 1.7 eV on Mn and 1 eV on Cr), with Bader's analysis of the density", "program": "our DFT code", "known_error": "In our tests on over 100 crystals, our DFT code's and VASP's mean charges of an element differed by 0.01 e in the median, and by about 0.3 e at most, in perchlorates, where our DFT code's match a calculation with all the electrons."}, "notes": ["Sites are numbered by element in the order of the structure's list, and are given only where an element's atoms differ by 0.05 e or more.", "A Bader charge is not an oxidation state: in a salt it's usually smaller, and in an alloy it also counts how the atoms share the space.", "Our own script averages the atoms' charges, and gives any maximum of the density on a bond between two like atoms of a non-metal or metalloid to those atoms.", "Electrons between the atoms, as in an electride, count as an atom's unless the density has a maximum there.", "The remaining notes are on the crystal's structure and ground state.", "r²SCAN+U can choose the wrong magnetic order, or give one to a crystal that really has none."], "caution": "The crystal's structure or ground state is in some doubt; see the notes after the results.", "structure": {"cell": {"a": 9.911, "b": 5.704, "c": 8.719, "beta": 90.33}, "sites": [["Mn", "2a", 0, 0, 0], ["Mn", "4b", 0.0867, 0.2535, 0.4974], ["Cr", "2a", 0.336, 0, 0.4886], ["Cr", "2a", 0.5052, 0, 0.7719], ["Cr", "2a", 0.8407, 0, 0.2739], ["Cr", "4b", 0.2522, 0.2473, 0.9918], ["O", "2a", 0.0022, 0, 0.3868], ["O", "2a", 0.1685, 0, 0.1039], ["O", "2a", 0.1688, 0, 0.6025], ["O", "2a", 0.3439, 0, 0.8924], ["O", "2a", 0.5095, 0, 0.3834], ["O", "2a", 0.6518, 0, 0.6236], ["O", "2a", 0.7006, 0, 0.1232], ["O", "2a", 0.84, 0, 0.884], ["O", "4b", 0.0886, 0.2548, 0.8895], ["O", "4b", 0.2579, 0.2517, 0.3886], ["O", "4b", 0.411, 0.2829, 0.125], ["O", "4b", 0.4338, 0.215, 0.6225]], "relaxed_in": "r²SCAN+U (U = 1.7 eV on Mn and 1 eV on Cr)", "starting_structure": "a calculated one from the Materials Project"}, "values": {"mean_charges_e": {"Mn": 1.99, "Cr": 2.05, "O": -1.02}, "charges_of_unlike_sites_e": {"O1": -1.04, "O2": -1.03, "O3": -1.03, "O4": -1.03, "O5": -1.02, "O6": -0.98, "O7": -0.98, "O8": -1.03, "O9": -1.03, "O10": -1.04, "O11": -0.99, "O12": -0.99}, "mean_basin_volumes_Å3": {"Mn": 6.8, "Cr": 6.9, "O": 12.0}}, "ground_state": {"method": "r²SCAN+U", "program": "our DFT code", "energy_above_hull_meV_per_atom": 102, "magnetic_order": "ferromagnetic"}, "notes_on_the_results": {"notes": ["The remaining notes are on the crystal's structure and ground state.", "The crystal comes out as a metal with its U, which suits insulators: a U favours moments, and an order of charges or orbitals that would open a gap can be missed."]}, "run_times": {"this_property": ["Our DFT code, r²SCAN+U single point with Bader charges (24 atoms, 384 k-points, spin-polarised): 3.3 min on 16 vCPUs (AMD EPYC)."]}}